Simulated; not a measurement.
{"formula": "Ba6In2Sn", "space_group": "Immm", "property": "Mössbauer parameters", "of": {"nucleus": "119Sn"}, "method": {"name": "r²SCAN", "program": "dft", "known_error": "These runs use the DFT code's usual PAW data, as the ground state did."}, "notes": ["The parameters are for atoms at rest. Velocities are for the γ ray of 23.87 keV. The splitting has the sign of eQVzz, for the excited level's tabulated quadrupole moment Q of −132 mb (Stone, IAEA, INDC(NDS)-0833, 2021). A site's number counts its element's sites in the structure's order.", "The hyperfine field rests on the calculated magnetic order, leaves out its orbital and dipolar parts, and isn't given as a value. At Sb in Pd₂MnSb it was 15% too large (Phys. Rev. C 13, OSTI 7362589).", "The isomer shift is against CaSnO₃ or SnO₂, from the density at the nucleus by a straight line that is fitted to the measured shifts of 27 sites. How well it ranks similar crystals hasn't been tested.", "Spin–orbit coupling is left out, which can move the gradients at and beside In and Sn. In our tests it moved some heavy elements' by next to nothing, and Bi's in Bi₂Se₃ by over half.", "The gradients are those of the magnetic state, whose order, uneven filling of the orbitals or slight distortion can give a site a gradient or an asymmetry that the structure's symmetry forbids."], "caution": "The crystal's structure or ground state is in some doubt; see the notes after the results.", "values": {"sites": {"Sn1": {"isomer_shift_mm_per_s": 1.99, "quadrupole_splitting_mm_per_s": 0.56, "Vzz_1e21_V_per_m2": -6.22, "asymmetry": 0.72, "Vzz_axis": "along c", "contact_hyperfine_field_T": null}, "Sn2": {"isomer_shift_mm_per_s": 2.13, "quadrupole_splitting_mm_per_s": -1.18, "Vzz_1e21_V_per_m2": 13.3, "asymmetry": 0.62, "Vzz_axis": "along b (towards a neighbouring In)", "contact_hyperfine_field_T": null}}, "mean_isomer_shift_mm_per_s": 2.06}, "structure": {"cell": {"a": 11.332, "b": 11.824, "c": 12.667}, "sites": [["Ba", "8l", 0, 0.3128, 0.2503], ["Ba", "8m", 0.1915, 0, 0.1585], ["Ba", "8n", 0.2721, 0.3263, 0], ["In", "4g", 0, 0.171, 0], ["In", "4i", 0, 0, 0.3822], ["Sn", "2b", 0, 0.5, 0.5], ["Sn", "2d", 0.5, 0, 0.5]], "relaxed_in": "r²SCAN", "starting_structure": "a calculated one from the Alexandria database"}, "ground_state": {"method": "r²SCAN", "program": "dft", "energy_above_hull_meV_per_atom": 87, "magnetic_order": "ferromagnetic", "kind_of_order_is_decided_in_this_method": false}, "notes_on_the_results": {"notes": ["At Sn1 the calculation gives a contact hyperfine field of size 0.5 T.", "At Sn2 the calculation gives a contact hyperfine field of size 1.8 T.", "The remaining notes are on the crystal's structure and ground state.", "DFT often gives a metal weak moments that the real one lacks, so this one's may not be real."]}, "run_times": {"this_property": ["r²SCAN single point with electric field gradients (18 atoms, 6×6×6 k-mesh, spin-polarised): 1.7 min on 16 vCPUs (Intel Xeon).", "r²SCAN single point with electric field gradients on a coarser k-mesh as a check (18 atoms, 108 k-points, spin-polarised): 86 s on 16 vCPUs (Intel Xeon).", "Together these used 50 vCPU-minutes."]}}